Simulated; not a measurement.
{"formula": "Ni", "space_group": "Fm-3m", "property": "the elastic constants, and the bulk, shear and Young's moduli", "method": {"name": "small strains, starting from the crystal as relaxed in LDA", "program": "our DFT code", "run_in": "LDA", "as_run": ["Our DFT code strained the relaxed crystal, in LDA."], "in_general": "The cell is strained slightly along each independent direction, its atoms are relaxed, and the elastic constants are read from the stresses, in the ground state's own method and magnetic order. The moduli are Hill's means for a dense polycrystal at 0 K. They say how a perfect crystal gives at first, and nothing of when it yields or breaks. Our DFT code, VASP or ABINIT gives the forces and stresses, and our own scripts fit the constants to them. Outside our DFT code they also relax the atoms, and they correct VASP's stress for its cutoff."}, "notes": ["Our DFT code strained the relaxed crystal, in LDA."], "values": {"bulk_modulus_in_GPa": 255, "shear_modulus_in_GPa": 115, "Young's_modulus_in_GPa": 300}, "structure": {"cell": {"a": 3.424}, "sites": [["Ni", "4a", 0, 0, 0]], "relaxed_in": "LDA", "starting_structure": "a measured one from the Crystallography Open Database"}, "notes_on_the_results": {"notes": ["Elastic constants in GPa (atoms relaxed under strains of about 2%): C₁₁ = 350, C₁₂ = 208, C₄₄ = 159.", "A polycrystal, by Hill's mean: bulk modulus 255 GPa, shear modulus 115 GPa, Young's modulus 300 GPa, Poisson's ratio 0.30."]}, "run_times": {"this_calculation": ["Our DFT code, LDA relaxation in a fixed cell for the elastic constants, 2 runs (1 atom, 34×34×34 k-mesh, spin-polarised, 1 step): 18 to 20 s each on 16 vCPUs (AMD EPYC).", "Our DFT code, LDA relaxation in a fixed cell for the elastic constants (1 atom, 34×34×34 k-mesh, spin-polarised, 1 step): 7 s on 4 vCPUs (AMD EPYC).", "Together these used 11 vCPU-minutes."]}}